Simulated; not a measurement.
{"formula": "Co2FeAl0.75Si0.25", "space_group": "Fm-3m", "property": "random alloy", "of": {"alloy": "Co2FeAl1-xSix", "x": 0.25}, "method": {"name": "r²SCAN on a special quasirandom cell of 64 atoms, at 0 K and without the entropy of mixing", "program": "The DFT code, and icet 4.0 for the arrangement", "known_error": "We have no test on such alloys, and in our tests on eight alloys of two metals, the mixing energy missed the measured or fitted one by 17 meV per atom on average, and by 48 in Cu–Au."}, "notes": ["In our tests on metals, r²SCAN made strong magnets' moments 14% too large on average, and gave moments to many that have no magnetic order, which can also shift a mixing energy.", "The cell holds only 4 Si atoms, so it is a rough stand-in for a random alloy.", "The distances are means over each shared site's 8 nearest atoms.", "r²SCAN puts the magnetic metals Cr, Fe and Co too low in energy beside many of their compounds, so one that has been made can seem unstable, most of all where that element is among its competing phases. In our tests, the formation energies of CoSb, Co₂P, Zr₂Co, HfCo₂, FeGe, FeSi and Cr₃Si lay about 0.1 to 0.2 eV per atom above measured ones, but those of Pt's alloys with Cr or Fe (CrPt₃, FePt, FePt₃ and Fe₃Pt) lay about as far below."], "caution": "Some of these results are doubtful; see the notes after them.", "structure": {"cell": {"a": 5.643}, "sites": [["Co", "8c", 0.25, 0.25, 0.25], ["Fe", "4a", 0, 0, 0], [{"Al": 0.75, "Si": 0.25}, "4b", 0.5, 0.5, 0.5]], "relaxed_in": "r²SCAN", "starting_structure": "one between the relaxed Co2FeAl and Co2FeSi, both begun in the structure of Co2FeAl, which is a calculated one from the Materials Project"}, "values": {"mixing_energy_meV_per_atom": -15.4, "interaction_parameter_eV_per_shared_site": -0.329, "formation_energy_eV_per_atom": -0.414, "net_spin_moment_μB_per_atom": 1.31, "mean_sizes_of_spin_moments_in_atomic_spheres_μB": {"Co": 1.36, "Fe": 2.98, "Al": 0.08}, "density_g_per_cm3": 7.43, "volume_Å3_per_atom": 11.23, "volume_above_vegards_law_percent": -0.1, "mean_nearest_neighbour_distances_Å": {"Co–Al": 2.45, "Co–Si": 2.41}}, "ground_state": {"method": "r²SCAN", "program": "dft", "energy_above_hull_meV_per_atom": 0}, "notes_on_the_results": {"notes": ["Among measured and predicted phases the hull is of Co2FeAl (Fm-3m) and Fe2Co4AlSi (R-3m), and lies 11 meV per atom below the end members in this structure, from which the mixing energy is taken. The alloy lies below that hull.", "The mixing energy takes the end members on their usual meshes, and would be −16.0 meV per atom with them on the cell's own k-points. In our tests on small cells of metals, the k-points left errors of up to 4 meV per atom in the mixing energy.", "The cell's spins were started in the ferromagnetic order that was found for Co2FeAl, but any on Si as they lie in Co2FeSi. No other start was tried, so a lower state may exist, and a real alloy's spins may be disordered. The mixing energy is taken from each end member's own lowest state, which for Co2FeSi is ferromagnetic.", "The structure is the supercell's average, in Co2FeAl's symmetry, and the atoms lie up to 0.05 Å from its sites. A learned potential took the relaxation's first steps, and DFT finished it.", "The formation energy is relative to ferromagnetic fcc Co (lower in r²SCAN than its usual form), ferromagnetic bcc Fe, fcc Al and diamond Si.", "Another structure of this formula, one built by analogy with a form of Fe₄Co₈Ga₃Si, in space group R-3m, lies 2 meV per atom above the crystal, which counts as a tie, and has nearly the same volume."]}, "run_times": {"this_property": ["r²SCAN single point, 7 runs: from 4 s (4 atoms, 1,024 k-points, light settings) to 24 s (8 atoms, 512 k-points, spin-polarised, light settings) on 4 vCPUs (Intel Xeon), summing to 88 s.", "r²SCAN single point (16 atoms, 256 k-points, spin-polarised, light settings): 9 s on 16 vCPUs (Intel Xeon).", "r²SCAN relaxation (4 atoms, 9×9×9 k-mesh, spin-polarised, 7 steps): 15 s on 4 vCPUs (Intel Xeon).", "r²SCAN relaxation, 3 runs (spin-polarised): from 6 s (4 atoms, 17×17×17 k-mesh, 5 steps) to 11 s (8 atoms, 392 k-points, 7 steps) on 16 vCPUs (Intel Xeon), summing to 25 s.", "r²SCAN single point, 3 runs (spin-polarised, light settings): from 7 s (4 atoms, 1,024 k-points) to 5.5 min (8 atoms, 512 k-points) on 4 vCPUs, summing to 5.9 min.", "r²SCAN single point with band energies, 2 runs (4 atoms, 17×17×17 k-mesh, spin-polarised): 11 s (bands at 5 k-points) and 19 s (bands at 145 k-points) on 4 vCPUs (Intel Xeon).", "The learned potential PET-OMat, first guess at the structure, which DFT may not use (4 atoms): 11 s on 4 vCPUs (AMD EPYC).", "r²SCAN single point, 11 runs: from 5 s (4 atoms, 6×6×6 k-mesh, spin-polarised) to 16 s (8 atoms, 512 k-points, spin-polarised, light settings) on 4 vCPUs (AMD EPYC), summing to 99 s.", "r²SCAN single point, 5 runs (spin-polarised): from 7 s (8 atoms, 1,323 k-points) to 7.1 min (64 atoms, 5×5×5 k-mesh) on 16 vCPUs (AMD EPYC), summing to 7.7 min.", "r²SCAN relaxation (4 atoms, 1,024 k-points, spin-polarised, 5 steps): 10 s on 4 vCPUs (AMD EPYC).", "r²SCAN relaxation, 6 runs (spin-polarised): from 7 s (4 atoms, 17×17×17 k-mesh, 4 steps) to 7.3 min (64 atoms, 4×4×4 k-mesh, 4 steps) on 16 vCPUs (AMD EPYC), summing to 8.2 min.", "r²SCAN single point with band energies, 3 runs (4 atoms, 17×17×17 k-mesh, spin-polarised): from 13 s (bands at 12 k-points) to 18 s (bands at 177 k-points) on 4 vCPUs (AMD EPYC), summing to 44 s.", "The learned potential PET-OMat, relaxations of the shaken end members, with the choice of their supercell (64 atoms): 18 s on 4 vCPUs (AMD EPYC).", "icet and the learned potential PET-OMat, search for a special quasirandom structure, and its relaxation to start DFT from (64 atoms): 18 s on 4 vCPUs (AMD EPYC).", "Together these used 5.2 vCPU-hours.", "Its runs, timed or not, include those on its pure end members."]}}